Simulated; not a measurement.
{"material": "KTaO₃/BaTiO₃ on BaTiO₃(001)", "family": "junctions of perovskite oxides", "design": {"substrate": "BaTiO3", "face": "001", "first": "KTaO3", "second": "BaTiO3"}, "junction": "KTaO₃/BaTiO₃ on BaTiO₃(001)", "structure": "perovskite", "substrate": "BaTiO₃", "face": "(001)", "method": {"program": "dft", "version": "0.2.0 for most permittivities and relaxations of superlattices", "settings": "PAW at 520 eV. Each layer is relaxed in r²SCAN as a strained bulk crystal. Its band edges are those of a dielectric-dependent hybrid, which is PBE0 with its share of exact exchange set once to the inverse of the layer's electronic permittivity in r²SCAN. r²SCAN adds the shifts from a finer k-mesh and from spin–orbit coupling. The potentials at the atoms of an r²SCAN superlattice line up the two layers, whose middles are held while the interfaces relax, and the barriers are the mean of its two interfaces'."}, "check_against_measurements": {"summary": "The barrier for holes was compared with five measured junctions (Schafranek et al., 2011; Treske et al., 2015; Baniecki et al., 2017; Kim et al., 2019; Hoffmann et al., 2026), which are too few for a verdict. Two of the five are photoemission values that their authors think 0.3 and 0.4 eV too small, and two more junctions were left out since laboratories disagree. Its mean error was 0.58 eV in a value, more than the measured values' mean size of 0.34 eV, and 0.43 eV in a change between two junctions, which beats predicting no change (0.73 eV) only through one of the five. Two barriers calculated as 1.1 eV were measured as 0.16 and 0.30 eV, and one calculated as −0.54 eV as 0.15 eV. HSE06, which hadn't been chosen beforehand, did better on the same five, with 0.37 eV in a value and 0.16 eV in a change. The barrier for electrons did worse than predicting no change, with a mean error of 1.2 eV on six junctions, whose values were derived from valence offsets and gaps, or from tunnelling fits that their authors call underestimates (Kim et al., 2017 and 2019; Cho et al., 2021). Alloys and the gaps are unchecked.", "properties": {"barrier for holes": {"bar": "missed, with too few cases, an error in a change of 0.43 eV, against a bar of 0.35 and 0.73 for predicting no change, and an error in a value of 0.58 eV, against a bar of 0.17", "least_change_taken_as_resolved": "0.75 eV"}}, "failed": {"barrier for electrons": "an error in a change of 0.83 eV, against a bar of 0.13 and 0.27 for predicting no change"}}, "warnings": "An alloy is one small ordered cell, the interfaces are undoped, and the atoms don't vibrate. Whether a layer could be grown, or would relax its strain, separate or take another structure, is untested. Each bulk layer keeps a centre of inversion, so a ferroelectric is calculated unpolarised. The superlattice's free planes can polarise. In five junctions with a titanate, barring their moves in the plane changed the r²SCAN line-up by up to 0.05 eV. Relaxed in the DFT code's r²SCAN, eleven alloys' lattice constants lay from 0.1% below to 0.8% above the interpolated ones, so an alloy's strains can be out by that much. Two B cations in equal amounts are in rock-salt order, whose gap may be far from a random alloy's. The layers share an AO plane at one interface and a BO₂ plane at the other, and the barriers are the mean of the two. Those planes leave no charge even where the cations' valences differ, so any electron gas is left out.", "definitions": "The barrier for electrons is the second layer's conduction edge less the first's, and that for holes is the first's valence edge less the second's. Of the four methods, the last is the result, and the only one that the check against measurements speaks of. The substrate only sets the lattice in the plane. Strain is positive under tension, against a lattice that in an alloy is interpolated linearly between calculated ones.", "barriers_from_the_first_layer_into_the_second_eV": {"r²SCAN": {"electrons": -0.245, "holes": -0.201}, "HSE06": {"electrons": -0.162, "holes": -0.188}, "dielectric-dependent hybrid": {"electrons": -0.304, "holes": -0.407}, "that hybrid with spin–orbit coupling": {"electrons": -0.168, "holes": -0.413}}, "calculated_alignment": "straddling (type I)", "layers": [{"material": "KTaO₃", "is_an_ordered_model_of_an_alloy": false, "strains_along_the_cell_vectors_in_the_plane_percent": [0.11, 0.11], "principal_strains_in_the_plane_percent": [0.11, 0.11], "strain_along_the_growth_percent": -0.03, "mean_bonds_A": {"Ta–O": 1.996}, "mean_B_O_B_angles_degrees": {"in the plane": 180.0, "across the plane": 180.0}, "electronic_permittivity_r2scan": 4.91, "share_of_exact_exchange": 0.204, "orbitals_of_the_edges_r2scan": {"valence": {"O 2p": 1.0}, "conduction": {"Ta 5d": 1.0}}, "gap_eV": {"r²SCAN": 2.619, "HSE06": 3.571, "dielectric-dependent hybrid": 3.914, "that hybrid with spin–orbit coupling": 3.768}, "structure_before_relaxing_A": {"symbols": ["O", "O", "O", "O", "O", "O", "O", "O", "O", "O", "O", "O", "Ta", "Ta", "Ta", "Ta", "K", "K", "K", "K"], "cell": [[5.649, 0.0, 0.0], [0.0, 5.649, 0.0], [0.0, 0.0, 7.974913]], "positions": [[1.271025, 1.553475, -0.199383], [4.095525, 1.271025, 0.199383], [1.553475, 4.377975, -0.199383], [4.377975, 4.095525, 0.199383], [0.282436, 0.0, 1.993728], [2.542064, 2.8245, 1.993728], [1.271025, 1.553475, 4.18684], [4.095525, 1.271025, 3.788074], [1.553475, 4.377975, 4.18684], [4.377975, 4.095525, 3.788074], [-0.282436, 0.0, 5.981185], [3.106936, 2.8245, 5.981185], [0.0, 0.0, 0.0], [2.8245, 2.8245, 0.0], [0.0, 0.0, 3.987457], [2.8245, 2.8245, 3.987457], [2.8245, 0.0, 1.993728], [0.0, 2.8245, 1.993728], [2.8245, 0.0, 5.981185], [0.0, 2.8245, 5.981185]]}, "structure_after_relaxing_A": {"symbols": ["O", "O", "O", "O", "O", "O", "O", "O", "O", "O", "O", "O", "Ta", "Ta", "Ta", "Ta", "K", "K", "K", "K"], "cell": [[5.649, 0.0, 0.0], [0.0, 5.649, 0.0], [0.0, 0.0, 7.97728]], "positions": [[1.41225, 1.412257, 7.977248], [4.23675, 1.412243, 3.2e-05], [1.41225, 4.236757, 7.977248], [4.23675, 4.236743, 3.2e-05], [3.2e-05, -4.9e-05, 1.99432], [2.824468, 2.824451, 1.99432], [1.41225, 1.412257, 3.988672], [4.23675, 1.412243, 3.988608], [1.41225, 4.236757, 3.988672], [4.23675, 4.236743, 3.988608], [5.648968, 4.9e-05, 5.98296], [2.824532, 2.824549, 5.98296], [0.0, -0.0, 0.0], [2.8245, 2.8245, 0.0], [0.0, -0.0, 3.98864], [2.8245, 2.8245, 3.98864], [2.824524, -3.4e-05, 1.99432], [-2.4e-05, 2.824466, 1.99432], [2.824476, 3.4e-05, 5.98296], [2.4e-05, 2.824534, 5.98296]]}}, {"material": "BaTiO₃", "is_an_ordered_model_of_an_alloy": false, "strains_along_the_cell_vectors_in_the_plane_percent": [0.0, 0.0], "principal_strains_in_the_plane_percent": [0.0, 0.0], "strain_along_the_growth_percent": -0.01, "mean_bonds_A": {"Ti–O": 1.997}, "mean_B_O_B_angles_degrees": {"in the plane": 180.0, "across the plane": 180.0}, "electronic_permittivity_r2scan": 6.04, "share_of_exact_exchange": 0.165, "orbitals_of_the_edges_r2scan": {"valence": {"O 2p": 1.0}, "conduction": {"Ti 3d": 1.0}}, "gap_eV": {"r²SCAN": 2.173, "HSE06": 3.222, "dielectric-dependent hybrid": 3.203, "that hybrid with spin–orbit coupling": 3.187}, "structure_before_relaxing_A": {"symbols": ["O", "O", "O", "O", "O", "O", "O", "O", "O", "O", "O", "O", "Ti", "Ti", "Ti", "Ti", "Ba", "Ba", "Ba", "Ba"], "cell": [[5.649, 0.0, 0.0], [0.0, 5.649, 0.0], [0.0, 0.0, 7.988]], "positions": [[1.271025, 1.553475, -0.199722], [4.095525, 1.271025, 0.199722], [1.553475, 4.377975, -0.199722], [4.377975, 4.095525, 0.199722], [0.282418, 0.0, 1.997], [2.542082, 2.8245, 1.997], [1.271025, 1.553475, 4.193722], [4.095525, 1.271025, 3.794278], [1.553475, 4.377975, 4.193722], [4.377975, 4.095525, 3.794278], [-0.282418, 0.0, 5.991], [3.106918, 2.8245, 5.991], [0.0, 0.0, 0.0], [2.8245, 2.8245, 0.0], [0.0, 0.0, 3.994], [2.8245, 2.8245, 3.994], [2.8245, 0.0, 1.997], [0.0, 2.8245, 1.997], [2.8245, 0.0, 5.991], [0.0, 2.8245, 5.991]]}, "structure_after_relaxing_A": {"symbols": ["O", "O", "O", "O", "O", "O", "O", "O", "O", "O", "O", "O", "Ti", "Ti", "Ti", "Ti", "Ba", "Ba", "Ba", "Ba"], "cell": [[5.649, 0.0, 0.0], [0.0, 5.649, 0.0], [0.0, 0.0, 7.987592]], "positions": [[1.412402, 1.412211, 7.987475], [4.236902, 1.412289, 0.000116], [1.412098, 4.236711, 7.987475], [4.236598, 4.236789, 0.000116], [0.000198, -4.3e-05, 1.996898], [2.824302, 2.824457, 1.996898], [1.412402, 1.412211, 3.993912], [4.236902, 1.412289, 3.99368], [1.412098, 4.236711, 3.993912], [4.236598, 4.236789, 3.99368], [5.648802, 4.3e-05, 5.990694], [2.824698, 2.824543, 5.990694], [0.0, 0.0, -0.0], [2.8245, 2.8245, -0.0], [-0.0, 0.0, 3.993796], [2.8245, 2.8245, 3.993796], [2.824537, -9e-06, 1.996898], [-3.7e-05, 2.824491, 1.996898], [2.824463, 9e-06, 5.990694], [3.7e-05, 2.824509, 5.990694]]}}], "superlattice": {"thicknesses_A": {"BaTiO₃": 22.0, "KTaO₃": 25.9}, "atoms_held": [1, 3, 6, 8, 11, 14, 17, 20, 23, 26, 29, 31, 34, 36, 39, 42, 45, 48, 51, 53, 56, 59, 63, 66, 70, 73, 76, 79, 82, 85, 89, 92, 95, 98, 102, 105, 108, 111, 115, 118], "structure_before_relaxing_A": {"symbols": ["O", "O", "O", "O", "O", "O", "O", "O", "O", "O", "O", "O", "O", "O", "O", "O", "O", "O", "O", "O", "O", "O", "O", "O", "O", "O", "O", "O", "O", "O", "O", "O", "O", "Ti", "Ti", "Ti", "Ti", "Ti", "Ti", "Ti", "Ti", "Ti", "Ti", "Ti", "Ba", "Ba", "Ba", "Ba", "Ba", "Ba", "Ba", "Ba", "Ba", "Ba", "Ba", "O", "O", "O", "O", "O", "O", "O", "O", "O", "O", "O", "O", "O", "O", "O", "O", "O", "O", "O", "O", "O", "O", "O", "O", "O", "O", "O", "O", "O", "O", "O", "O", "O", "O", "O", "O", "O", "O", "O", "Ta", "Ta", "Ta", "Ta", "Ta", "Ta", "Ta", "Ta", "Ta", "Ta", "Ta", "Ta", "Ta", "K", "K", "K", "K", "K", "K", "K", "K", "K", "K", "K", "K", "K"], "cell": [[5.649, 0.0, 0.0], [0.0, 5.649, 0.0], [0.0, 0.0, 47.892038]], "positions": [[1.412402, 1.412211, 47.891921], [1.412402, 1.412211, 7.987475], [1.412402, 1.412211, 15.975067], [4.236902, 1.412289, 7.987708], [4.236902, 1.412289, 15.9753], [1.412098, 4.236711, 47.891921], [1.412098, 4.236711, 7.987475], [1.412098, 4.236711, 15.975067], [4.236598, 4.236789, 7.987708], [4.236598, 4.236789, 15.9753], [0.000198, 5.648957, 1.996898], [0.000198, 5.648957, 9.98449], [0.000198, 5.648957, 17.972082], [2.824302, 2.824457, 1.996898], [2.824302, 2.824457, 9.98449], [2.824302, 2.824457, 17.972082], [1.412402, 1.412211, 3.993912], [1.412402, 1.412211, 11.981504], [1.412402, 1.412211, 19.969096], [4.236902, 1.412289, 3.99368], [4.236902, 1.412289, 11.981272], [4.236902, 1.412289, 19.968864], [1.412098, 4.236711, 3.993912], [1.412098, 4.236711, 11.981504], [1.412098, 4.236711, 19.969096], [4.236598, 4.236789, 3.99368], [4.236598, 4.236789, 11.981272], [4.236598, 4.236789, 19.968864], [5.648802, 4.3e-05, 5.990694], [5.648802, 4.3e-05, 13.978286], [2.824698, 2.824543, 5.990694], [2.824698, 2.824543, 13.978286], [2.824698, 2.824543, 21.965878], [-0.0, -0.0, 0.0], [-0.0, -0.0, 7.987592], [-0.0, -0.0, 15.975184], [2.8245, 2.8245, 7.987592], [2.8245, 2.8245, 15.975184], [-0.0, -0.0, 3.993796], [-0.0, -0.0, 11.981388], [-0.0, -0.0, 19.96898], [2.8245, 2.8245, 3.993796], [2.8245, 2.8245, 11.981388], [2.8245, 2.8245, 19.96898], [2.824537, 5.648991, 1.996898], [2.824537, 5.648991, 9.98449], [2.824537, 5.648991, 17.972082], [5.648963, 2.824491, 1.996898], [5.648963, 2.824491, 9.98449], [5.648963, 2.824491, 17.972082], [2.824463, 9e-06, 5.990694], [2.824463, 9e-06, 13.978286], [3.7e-05, 2.824509, 5.990694], [3.7e-05, 2.824509, 13.978286], [3.7e-05, 2.824509, 21.965878], [1.41225, 1.412257, 23.960166], [1.41225, 1.412257, 31.937446], [1.41225, 1.412257, 39.914726], [4.23675, 1.412243, 23.96023], [4.23675, 1.412243, 31.93751], [4.23675, 1.412243, 39.91479], [4.23675, 1.412243, 3.2e-05], [1.41225, 4.236757, 23.960166], [1.41225, 4.236757, 31.937446], [1.41225, 4.236757, 39.914726], [4.23675, 4.236743, 23.96023], [4.23675, 4.236743, 31.93751], [4.23675, 4.236743, 39.91479], [4.23675, 4.236743, 3.2e-05], [3.2e-05, 5.648951, 25.954518], [3.2e-05, 5.648951, 33.931798], [3.2e-05, 5.648951, 41.909078], [2.824468, 2.824451, 25.954518], [2.824468, 2.824451, 33.931798], [2.824468, 2.824451, 41.909078], [1.41225, 1.412257, 27.94887], [1.41225, 1.412257, 35.92615], [1.41225, 1.412257, 43.90343], [4.23675, 1.412243, 27.948806], [4.23675, 1.412243, 35.926086], [4.23675, 1.412243, 43.903366], [1.41225, 4.236757, 27.94887], [1.41225, 4.236757, 35.92615], [1.41225, 4.236757, 43.90343], [4.23675, 4.236743, 27.948806], [4.23675, 4.236743, 35.926086], [4.23675, 4.236743, 43.903366], [5.648968, 4.9e-05, 21.965878], [5.648968, 4.9e-05, 29.943158], [5.648968, 4.9e-05, 37.920438], [5.648968, 4.9e-05, 45.897718], [2.824532, 2.824549, 29.943158], [2.824532, 2.824549, 37.920438], [2.824532, 2.824549, 45.897718], [-0.0, -0.0, 23.960198], [-0.0, -0.0, 31.937478], [-0.0, -0.0, 39.914758], [2.8245, 2.8245, 23.960198], [2.8245, 2.8245, 31.937478], [2.8245, 2.8245, 39.914758], [2.8245, 2.8245, 0.0], [-0.0, -0.0, 27.948838], [-0.0, -0.0, 35.926118], [-0.0, -0.0, 43.903398], [2.8245, 2.8245, 27.948838], [2.8245, 2.8245, 35.926118], [2.8245, 2.8245, 43.903398], [2.824524, 5.648966, 25.954518], [2.824524, 5.648966, 33.931798], [2.824524, 5.648966, 41.909078], [5.648976, 2.824466, 25.954518], [5.648976, 2.824466, 33.931798], [5.648976, 2.824466, 41.909078], [2.824476, 3.4e-05, 21.965878], [2.824476, 3.4e-05, 29.943158], [2.824476, 3.4e-05, 37.920438], [2.824476, 3.4e-05, 45.897718], [2.4e-05, 2.824534, 29.943158], [2.4e-05, 2.824534, 37.920438], [2.4e-05, 2.824534, 45.897718]]}, "structure_after_relaxing_A": {"symbols": ["O", "O", "O", "O", "O", "O", "O", "O", "O", "O", "O", "O", "O", "O", "O", "O", "O", "O", "O", "O", "O", "O", "O", "O", "O", "O", "O", "O", "O", "O", "O", "O", "O", "Ti", "Ti", "Ti", "Ti", "Ti", "Ti", "Ti", "Ti", "Ti", "Ti", "Ti", "Ba", "Ba", "Ba", "Ba", "Ba", "Ba", "Ba", "Ba", "Ba", "Ba", "Ba", "O", "O", "O", "O", "O", "O", "O", "O", "O", "O", "O", "O", "O", "O", "O", "O", "O", "O", "O", "O", "O", "O", "O", "O", "O", "O", "O", "O", "O", "O", "O", "O", "O", "O", "O", "O", "O", "O", "O", "Ta", "Ta", "Ta", "Ta", "Ta", "Ta", "Ta", "Ta", "Ta", "Ta", "Ta", "Ta", "Ta", "K", "K", "K", "K", "K", "K", "K", "K", "K", "K", "K", "K", "K"], "cell": [[5.649, 0.0, 0.0], [0.0, 5.649, 0.0], [0.0, 0.0, 47.892038]], "positions": [[1.408164, 1.407977, 47.905618], [1.412402, 1.412211, 7.987475], [1.412873, 1.41164, 15.969919], [4.236902, 1.412289, 7.987708], [4.236431, 1.411718, 15.970152], [1.40786, 4.240945, 47.905618], [1.412098, 4.236711, 7.987475], [1.412569, 4.237282, 15.969919], [4.236598, 4.236789, 7.987708], [4.236127, 4.23736, 15.970152], [0.000198, 5.648957, 2.041634], [0.000198, 5.648957, 9.98449], [0.000198, 5.648957, 17.970034], [2.824302, 2.824457, 1.971609], [2.824302, 2.824457, 9.98449], [2.824302, 2.824457, 17.969322], [1.419086, 1.418899, 3.999112], [1.412402, 1.412211, 11.981504], [1.401832, 1.422899, 19.948643], [4.230218, 1.418977, 3.99888], [4.236902, 1.412289, 11.981272], [4.247472, 1.422977, 19.948411], [1.418782, 4.230023, 3.999112], [1.412098, 4.236711, 11.981504], [1.401528, 4.226023, 19.948643], [4.229914, 4.230101, 3.99888], [4.236598, 4.236789, 11.981272], [4.247168, 4.226101, 19.948411], [5.648802, 4.3e-05, 6.015511], [5.648802, 4.3e-05, 13.978286], [2.824698, 2.824543, 5.985242], [2.824698, 2.824543, 13.978286], [2.824698, 2.824543, 21.991778], [0.0, 0.0, -0.109597], [0.0, 0.0, 7.987592], [0.0, 0.0, 15.96436], [2.8245, 2.8245, 7.987592], [2.8245, 2.8245, 15.965262], [0.0, 0.0, 3.953433], [0.0, 0.0, 11.981388], [0.0, 0.0, 19.936397], [2.8245, 2.8245, 4.039224], [2.8245, 2.8245, 11.981388], [2.8245, 2.8245, 19.937131], [2.824537, 5.648991, 2.011775], [2.824537, 5.648991, 9.98449], [2.824537, 5.648991, 17.993146], [5.648963, 2.824491, 2.011769], [5.648963, 2.824491, 9.98449], [5.648963, 2.824491, 17.960231], [2.824463, 9e-06, 5.996287], [2.824463, 9e-06, 13.978286], [3.7e-05, 2.824509, 5.996287], [3.7e-05, 2.824509, 13.978286], [3.7e-05, 2.824509, 21.864862], [1.402216, 1.422319, 23.961765], [1.41225, 1.412257, 31.937446], [1.412391, 1.412396, 39.912598], [4.246784, 1.422305, 23.961829], [4.23675, 1.412243, 31.93751], [4.236609, 1.412382, 39.912662], [4.240988, 1.408009, 0.013729], [1.402216, 4.226695, 23.961765], [1.41225, 4.236757, 31.937446], [1.412391, 4.236618, 39.912598], [4.246784, 4.226681, 23.961829], [4.23675, 4.236743, 31.93751], [4.236609, 4.236604, 39.912662], [4.240988, 4.240977, 0.013729], [3.2e-05, 5.648951, 25.961914], [3.2e-05, 5.648951, 33.931798], [3.2e-05, 5.648951, 41.906353], [2.824468, 2.824451, 25.961839], [2.824468, 2.824451, 33.931798], [2.824468, 2.824451, 41.901046], [1.412522, 1.412007, 27.954257], [1.41225, 1.412257, 35.92615], [1.411986, 1.41199, 43.896073], [4.236478, 1.411993, 27.954193], [4.23675, 1.412243, 35.926086], [4.237014, 1.411976, 43.896009], [1.412522, 4.237007, 27.954257], [1.41225, 4.236757, 35.92615], [1.411986, 4.237024, 43.896073], [4.236478, 4.236993, 27.954193], [4.23675, 4.236743, 35.926086], [4.237014, 4.23701, 43.896009], [5.648968, 4.9e-05, 21.991961], [5.648968, 4.9e-05, 29.947506], [5.648968, 4.9e-05, 37.920438], [5.648968, 4.9e-05, 45.899], [2.824532, 2.824549, 29.947519], [2.824532, 2.824549, 37.920438], [2.824532, 2.824549, 45.874693], [0.0, 0.0, 23.952898], [0.0, 0.0, 31.937478], [0.0, 0.0, 39.911677], [2.8245, 2.8245, 23.953136], [2.8245, 2.8245, 31.937478], [2.8245, 2.8245, 39.905002], [2.8245, 2.8245, -0.047038], [0.0, 0.0, 27.95012], [0.0, 0.0, 35.926118], [0.0, 0.0, 43.899656], [2.8245, 2.8245, 27.950233], [2.8245, 2.8245, 35.926118], [2.8245, 2.8245, 43.882157], [2.824524, 5.648966, 25.96201], [2.824524, 5.648966, 33.931798], [2.824524, 5.648966, 41.902043], [5.648976, 2.824466, 25.978565], [5.648976, 2.824466, 33.931798], [5.648976, 2.824466, 41.902057], [2.824476, 3.4e-05, 21.876901], [2.824476, 3.4e-05, 29.946109], [2.824476, 3.4e-05, 37.920438], [2.824476, 3.4e-05, 45.900235], [2.4e-05, 2.824534, 29.945825], [2.4e-05, 2.824534, 37.920438], [2.4e-05, 2.824534, 45.90023]]}}, "run_times": ["r²SCAN relaxation of a strained layer in the DFT code, 4 runs (20 atoms): 22 to 43 s each on 16 vCPUs (AMD EPYC, Intel Xeon).", "r²SCAN bands and permittivity of a strained layer in the DFT code, 2 runs (20 atoms): 79 to 106 s each on 16 vCPUs (Intel Xeon).", "r²SCAN, HSE06, dielectric-dependent hybrid and spin–orbit levels of a strained layer in the DFT code, 2 runs (20 atoms): 122 to 150 s each on 16 vCPUs (AMD EPYC, Intel Xeon).", "r²SCAN relaxation of the superlattice (120 atoms): 221 s on 16 vCPUs (Intel Xeon)."]}